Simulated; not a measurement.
{"material": "amorphous SiO₂/largely crystalline HfO₂ with an oxide layer of 75% Dy and 25% Zr", "family": "dipole layers between amorphous silica and largely crystalline hafnia", "design": {"dopant": "Dy", "codopant": "Zr", "share": 25}, "added_cations_1e14_per_cm2": {"Dy": 5.44, "Zr": 1.81}, "method": "Learned potentials made this structure. NEP89 quenched the two films, and PET-MAD relaxed them, and then, with every mass set to 25 u, melted the middle of the stack at 5000 K, held it at 3200 K for 4.5 ps, cooled it to 1400 K in 9 ps and then to 100 K, and relaxed it. r²SCAN in our DFT code at 500 eV (PAW, Γ point, dipole correction) then relaxed it for up to 12 steps, towards 0.12 eV/Å. Atoms tagged 0 stayed where the potentials put them, and those tagged 2 moved as one body. The undoped stacks' and crystalline oxides' values were calculated beforehand in our DFT code, with the same PAW files. A threshold shift is the vacuum step of a blank, which is the same stack with a layer of HfO₂, less this stack's. The learned potential is poor for open 4f shells, so it melted Y in place of Dy, and only the DFT relaxation tells the two apart. There Dy is trivalent, with its 4f electrons held in the core, so their levels are left out of the gap.", "check_against_measurements": "This method missed its check: for six elements, differences between mean shifts were 0.32 V off, where 0.25 was allowed and predicting no change gives 0.44. That supports a large change's direction, and not its size. The other quantities are unchecked. Measured with Dy alone, in other stacks: about −0.25 V from a 1 nm cap, of which an unknown share reached the interface (Van Elshocht et al., Journal of Vacuum Science and Technology B 27, 209, 2009). No measured shift was compared for Zr.", "limits": "There is no silicon channel, gate metal or fixed charge, and the layer was put at the interface by hand. The potentials have no explicit long-range electrostatics. PET-MAD's energies favour large dipoles more than r²SCAN's do, so it probably exaggerates differences between layers. The slab's free faces can set its gap. The melt's height is fixed by an assumed volume for each oxide, which the added thickness mostly repeats.", "note": "This is one small glass. Its step scatters from glass to glass by 0.6 to 1.2 V, depending on the layer, so only the mean of many is a prediction. A state's shares are as our DFT code divides it among the atoms, and another division would give other shares.", "caution": "Some of these results are doubtful; see the notes after them.", "zero_of_the_shifts": "The blank only adds HfO₂ to HfO₂, which should shift nothing, yet its vacuum step lies 0.26 ± 0.05 V from that of the stack with no layer, for an unknown cause. So the zero of these shifts is unsure by about that much, and those from the blank were mostly more negative than the measured ones.", "threshold_shift_of_all_cells_V": {"mean": -0.361, "standard_error": 0.074, "cells": 127, "mean_from_the_stack_with_no_layer": -0.1}, "r2SCAN": {"vacuum_step_hafnia_less_silica_eV": -0.191, "slab_gap_eV": 4.005, "highest_filled_state_shares": {"O": 0.96, "Si": 0.0, "Hf": 0.04, "Dy": 0.0, "Zr": 0.0}, "lowest_empty_state_shares": {"O": 0.53, "Si": 0.05, "Hf": 0.08, "Dy": 0.28, "Zr": 0.05}, "threshold_shift_V": -1.663, "largest_force_left_eV_per_angstrom": 0.112, "dopants": {"Dy": {"effective_coordination_number": 4.92, "oxygen_bond_angstrom": 2.241, "share_of_its_oxygens_on_Si": 0.32, "share_of_its_oxygens_on_Hf": 0.68}, "Zr": {"effective_coordination_number": 5.42, "oxygen_bond_angstrom": 2.103, "share_of_its_oxygens_on_Si": 0.25, "share_of_its_oxygens_on_Hf": 0.75}}, "Si_O_Si_bridges": 42, "oxygens_on_one_Si": 12, "O_O_bonds": 0}, "structure_from_the_learned_potentials": {"cell_angstrom": [10.5, 10.5, 29.0], "elements": "O O O O O O O O O O Si O O Si O Si O Si Si Si O O Si O Si Si O O O O O O O O O Si Si Si Si O O O O Si Si Si Si O O O O O O Si O Si Si Si O Si Si O O O Si O O O O O O O Hf O O Hf O O O Hf Hf O Hf O Hf Hf Hf Hf O Hf O O Hf O O O Hf Hf Hf O O O O O O O O O O O O Hf Hf O Hf Hf O O O Hf O O Hf O O O O O Hf O O O O O O Hf O O Hf O O O O Hf Dy O O O O Dy O Dy Dy O O Dy O O O O O O Zr Dy Zr", "tags": "000000101001100110010111001110000001011111110011010100101011101010111111111211222211112211212122112222211112221211221211111121212122122122112222111111111111111111111", "positions_angstrom": [[5.554, 1.892, 6.174], [6.562, 4.452, 5.666], [10.26, 9.547, 7.611], [0.335, 1.472, 8.73], [4.855, 10.169, 7.538], [3.696, 0.195, 5.198], [4.805, 4.863, 12.303], [0.95, 10.071, 5.285], [2.017, 5.282, 12.426], [6.982, 8.707, 7.639], [5.445, 3.518, 6.468], [10.081, 9.648, 12.832], [4.334, 8.685, 13.128], [2.313, 3.588, 6.102], [0.058, 5.784, 7.877], [3.492, 7.458, 9.547], [1.875, 8.93, 12.373], [0.138, 5.9, 6.262], [1.889, 1.726, 8.334], [3.438, 9.254, 11.948], [4.656, 7.613, 8.444], [2.193, 6.894, 8.793], [0.713, 5.126, 11.426], [7.881, 3.634, 9.629], [2.177, 0.62, 5.658], [10.296, 10.442, 8.94], [6.848, 1.385, 10.728], [1.288, 0.994, 11.937], [9.073, 3.042, 14.635], [8.821, 9.131, 5.581], [3.919, 3.954, 6.01], [5.776, 3.847, 8.058], [0.394, 7.495, 5.913], [2.238, 0.575, 7.266], [6.264, 9.827, 5.398], [7.415, 8.088, 12.673], [7.304, 8.705, 6.026], [2.729, 1.546, 11.377], [0.931, 5.96, 9.217], [7.378, 8.248, 17.328], [8.706, 10.432, 9.463], [6.301, 5.622, 10.033], [3.423, 8.86, 10.363], [3.336, 4.362, 12.824], [7.601, 5.665, 6.108], [6.919, 4.729, 8.862], [7.374, 10.374, 10.4], [3.765, 0.379, 11.938], [7.612, 5.646, 7.731], [3.952, 6.436, 10.681], [9.173, 5.46, 5.662], [9.14, 1.931, 11.574], [2.057, 3.175, 7.649], [10.387, 9.056, 6.069], [0.573, 9.708, 10.172], [5.102, 0.3, 6.054], [5.374, 5.965, 11.281], [5.566, 8.991, 8.404], [0.364, 6.587, 10.653], [0.729, 9.962, 11.767], [7.852, 2.71, 11.01], [7.103, 7.134, 5.571], [1.46, 3.585, 15.955], [1.957, 2.213, 5.235], [4.849, 2.12, 16.399], [1.336, 4.87, 5.752], [6.078, 9.564, 9.817], [6.195, 7.068, 12.15], [3.091, 2.907, 12.142], [1.212, 4.5, 9.97], [2.734, 1.637, 9.749], [3.931, 1.341, 15.332], [2.942, 4.964, 16.26], [10.214, 8.392, 15.709], [8.215, 7.552, 20.122], [1.296, 7.344, 22.27], [4.87, 7.254, 20.16], [8.259, 4.2, 16.745], [8.295, 5.978, 23.746], [10.046, 4.679, 23.375], [4.798, 2.095, 22.273], [4.798, 5.976, 23.742], [9.87, 6.533, 19.558], [8.047, 2.057, 20.212], [10.184, 4.528, 16.318], [6.312, 4.708, 16.724], [6.544, 9.928, 23.372], [6.548, 4.682, 23.373], [1.46, 2.665, 20.082], [6.47, 1.06, 19.274], [6.544, 8.455, 21.98], [1.285, 6.912, 20.108], [1.295, 2.093, 22.274], [6.824, 5.524, 14.851], [1.294, 8.784, 23.795], [8.294, 0.726, 23.749], [6.529, 7.829, 19.094], [8.201, 2.034, 16.344], [10.044, 9.93, 23.373], [3.047, 3.205, 21.988], [10.046, 3.205, 21.987], [8.293, 8.785, 23.792], [4.799, 3.535, 23.799], [8.755, 4.807, 19.763], [2.003, 9.728, 16.677], [1.894, 6.618, 15.726], [9.902, 5.652, 14.735], [4.792, 0.726, 23.745], [10.046, 8.455, 21.983], [3.046, 8.456, 21.983], [9.77, 0.595, 15.809], [8.295, 7.343, 22.267], [3.211, 6.265, 19.652], [9.959, 4.635, 12.23], [4.795, 7.344, 22.268], [3.047, 4.679, 23.375], [2.851, 1.241, 18.096], [1.296, 5.974, 23.743], [8.027, 0.576, 17.845], [6.613, 4.376, 19.926], [10.118, 8.511, 18.334], [10.079, 2.599, 17.42], [3.901, 9.835, 17.597], [10.496, 5.915, 17.744], [8.296, 3.536, 23.799], [4.544, 4.552, 19.918], [10.043, 5.926, 21.787], [6.617, 3.114, 18.399], [8.296, 2.093, 22.274], [4.839, 1.964, 20.11], [1.295, 3.533, 23.802], [3.038, 0.677, 21.788], [6.537, 5.824, 18.502], [3.046, 5.928, 21.788], [10.041, 0.677, 21.789], [3.252, 2.945, 19.234], [4.795, 8.784, 23.796], [6.543, 0.678, 21.788], [8.928, 9.378, 16.964], [5.585, 9.656, 19.072], [1.293, 0.725, 23.747], [6.547, 5.928, 21.785], [6.548, 3.206, 21.985], [3.044, 9.931, 23.373], [5.41, 10.396, 14.348], [7.6, 9.482, 11.792], [4.716, 5.986, 16.445], [3.539, 4.482, 14.398], [2.532, 4.865, 18.355], [5.271, 7.16, 14.7], [6.857, 8.592, 14.107], [9.883, 2.94, 19.548], [0.139, 7.51, 13.847], [3.08, 7.939, 18.256], [7.358, 0.777, 14.824], [1.322, 1.4, 16.494], [6.201, 2.834, 15.791], [7.337, 3.687, 12.22], [5.359, 0.965, 17.427], [8.671, 7.096, 12.864], [4.745, 9.077, 15.963], [4.192, 3.407, 17.16], [1.258, 7.924, 17.16], [9.078, 1.025, 13.516], [8.382, 4.766, 13.576]]}, "structure_after_r2SCAN": {"cell_angstrom": [10.5, 10.5, 29.0], "elements": "O O O O O O O O O O Si O O Si O Si O Si Si Si O O Si O Si Si O O O O O O O O O Si Si Si Si O O O O Si Si Si Si O O O O O O Si O Si Si Si O Si Si O O O Si O O O O O O O Hf O O Hf O O O Hf Hf O Hf O Hf Hf Hf Hf O Hf O O Hf O O O Hf Hf Hf O O O O O O O O O O O O Hf Hf O Hf Hf O O O Hf O O Hf O O O O O Hf O O O O O O Hf O O Hf O O O O Hf Dy O O O O Dy O Dy Dy O O Dy O O O O O O Zr Dy Zr", "tags": "000000101001100110010111001110000001011111110011010100101011101010111111111211222211112211212122112222211112221211221211111121212122122122112222111111111111111111111", "positions_angstrom": [[5.554, 1.892, 6.174], [6.562, 4.452, 5.666], [10.26, 9.547, 7.611], [0.335, 1.472, 8.73], [4.855, 10.169, 7.538], [3.696, 0.195, 5.198], [4.799, 4.878, 12.162], [0.95, 10.071, 5.285], [2.006, 5.337, 12.375], [6.982, 8.707, 7.639], [5.445, 3.518, 6.468], [10.109, 9.717, 12.808], [4.4, 8.75, 12.953], [2.313, 3.588, 6.102], [0.058, 5.784, 7.877], [3.465, 7.536, 9.518], [1.915, 8.994, 12.31], [0.138, 5.9, 6.262], [1.889, 1.726, 8.334], [3.454, 9.33, 11.83], [4.656, 7.613, 8.444], [2.198, 6.925, 8.751], [0.708, 5.158, 11.379], [7.907, 3.659, 9.584], [2.177, 0.62, 5.658], [10.296, 10.442, 8.94], [6.852, 1.416, 10.675], [1.31, 1.04, 11.896], [9.043, 3.139, 14.471], [8.821, 9.131, 5.581], [3.919, 3.954, 6.01], [5.776, 3.847, 8.058], [0.394, 7.495, 5.913], [2.238, 0.575, 7.266], [6.264, 9.827, 5.398], [7.454, 8.161, 12.608], [7.304, 8.705, 6.026], [2.739, 1.608, 11.34], [0.95, 5.988, 9.193], [7.281, 8.409, 17.057], [8.696, 10.458, 9.392], [6.266, 5.659, 9.981], [3.372, 8.994, 10.231], [3.343, 4.432, 12.743], [7.601, 5.665, 6.108], [6.919, 4.729, 8.862], [7.384, 10.409, 10.344], [3.794, 0.454, 11.89], [7.612, 5.646, 7.731], [3.946, 6.613, 10.726], [9.173, 5.46, 5.662], [9.188, 1.955, 11.437], [2.057, 3.175, 7.649], [10.387, 9.056, 6.069], [0.564, 9.713, 10.162], [5.102, 0.3, 6.054], [5.372, 6.049, 11.237], [5.566, 8.991, 8.404], [0.376, 6.626, 10.61], [0.743, 10.014, 11.741], [7.878, 2.727, 10.948], [7.103, 7.134, 5.571], [1.415, 3.775, 15.764], [1.957, 2.213, 5.235], [4.764, 2.323, 16.148], [1.336, 4.87, 5.752], [6.077, 9.58, 9.806], [6.239, 7.112, 12.105], [3.066, 2.97, 12.095], [1.25, 4.538, 9.937], [2.761, 1.661, 9.719], [3.861, 1.511, 15.088], [2.866, 5.189, 16.079], [10.138, 8.523, 15.516], [8.134, 7.811, 19.855], [1.211, 7.632, 22.002], [4.785, 7.496, 19.899], [8.197, 4.357, 16.53], [8.21, 6.266, 23.478], [9.961, 4.967, 23.107], [4.713, 2.383, 22.005], [4.713, 6.263, 23.474], [9.789, 6.769, 19.328], [7.918, 2.359, 19.953], [10.134, 4.679, 16.187], [6.243, 4.88, 16.524], [6.459, 10.216, 23.104], [6.464, 4.97, 23.105], [1.374, 2.892, 19.835], [6.375, 1.26, 19.03], [6.459, 8.743, 21.712], [1.214, 7.177, 19.832], [1.21, 2.381, 22.006], [6.785, 5.696, 14.68], [1.21, 9.072, 23.527], [8.209, 1.014, 23.482], [6.446, 8.017, 18.832], [8.112, 2.214, 16.144], [9.959, 10.217, 23.105], [2.962, 3.492, 21.721], [9.961, 3.493, 21.719], [8.208, 9.072, 23.524], [4.714, 3.823, 23.532], [8.689, 5.032, 19.509], [1.928, 9.924, 16.439], [1.838, 6.842, 15.472], [9.866, 5.742, 14.58], [4.707, 1.014, 23.477], [9.961, 8.743, 21.715], [2.961, 8.744, 21.715], [9.7, 0.733, 15.612], [8.21, 7.631, 22.0], [3.145, 6.491, 19.408], [9.929, 4.66, 12.121], [4.71, 7.631, 22.0], [2.962, 4.967, 23.107], [2.755, 1.452, 17.857], [1.212, 6.262, 23.475], [7.936, 0.744, 17.628], [6.551, 4.545, 19.685], [10.029, 8.741, 18.102], [10.018, 2.746, 17.2], [3.817, 10.051, 17.354], [10.44, 6.13, 17.525], [8.212, 3.824, 23.532], [4.476, 4.79, 19.652], [9.958, 6.214, 21.52], [6.528, 3.317, 18.126], [8.211, 2.38, 22.007], [4.775, 2.222, 19.848], [1.21, 3.821, 23.535], [2.953, 0.965, 21.52], [6.485, 6.016, 18.276], [2.961, 6.216, 21.521], [9.956, 0.965, 21.522], [3.169, 3.164, 18.984], [4.71, 9.071, 23.528], [6.458, 0.965, 21.521], [8.829, 9.545, 16.716], [5.508, 9.858, 18.817], [1.208, 1.012, 23.479], [6.462, 6.215, 21.517], [6.464, 3.494, 21.718], [2.959, 10.218, 23.105], [5.347, 10.577, 14.116], [7.655, 9.544, 11.723], [4.646, 6.179, 16.296], [3.578, 4.582, 14.301], [2.432, 5.071, 18.13], [5.273, 7.377, 14.596], [6.899, 8.739, 14.012], [9.797, 3.153, 19.311], [0.204, 7.562, 13.742], [3.021, 8.147, 17.991], [7.274, 0.923, 14.64], [1.254, 1.59, 16.239], [6.124, 3.017, 15.549], [7.338, 3.684, 12.151], [5.263, 1.178, 17.192], [8.706, 7.172, 12.757], [4.686, 9.288, 15.736], [4.106, 3.594, 16.932], [1.179, 8.135, 16.961], [9.031, 1.088, 13.408], [8.34, 4.876, 13.463]]}, "notes_on_the_results": {"known_limit": "Where our DFT code holds a lanthanide's 4f shell in the core, it uses pslibrary's PAW files with an added f projector. That projector was set by agreement with VASP, so a repeat in VASP isn't wholly independent. "}, "run_times": ["melt and quench of 2 cells with the learned potential PET-MAD, 64 runs (165 atoms): 3,005 to 5,240 s each on 4 vCPUs (AMD EPYC).", "r²SCAN relaxation in our DFT code, 128 runs (165 atoms): 149 to 958 s each on 16 vCPUs (AMD EPYC, Intel Xeon).", "HSE06 single point in our DFT code, 4 runs (165 atoms): 611 to 1,019 s each on 16 vCPUs (AMD EPYC, Intel Xeon)."]}